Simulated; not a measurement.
{"formula": "CaH4C4O6", "space_group": "C222_1", "property": "elastic stiffness", "method": {"name": "r²SCAN, from the stresses under strains of about 1% with the atoms relaxed, at 0 K", "program": "dft", "known_error": "In our tests of r²SCAN on semiconductors and insulators without moments, the bulk modulus was typically 6% from the measured one (167 crystals), and the shear modulus 4%, mostly too high (57)."}, "notes": ["The constants are the independent ones, in Voigt's notation, with x along a and y in the plane of a and b.", "The first three moduli are a polycrystal's, as Hill's means of Reuss's and Voigt's bounds, and they give the sound speeds and the Debye temperature. The hydrostatic bulk modulus is a single crystal's, in the limit of zero pressure. The minimum conductivity is Cahill's estimate of what vibrations alone would carry in the same solid fully disordered, at high temperature, and isn't the crystal's.", "Cahill's estimate counts every atom, as if the stiff vibrations within a molecule carried heat like the rest, so it may be far too high.", "An elastically stable crystal can still have unstable vibrations.", "The remaining notes are on the crystal's structure and ground state.", "The gap in r²SCAN is typically 20 to 30% too narrow, by our tests."], "values": {"bulk_modulus_GPa": 54.6, "shear_modulus_GPa": 23.5, "young_modulus_GPa": 61.7, "poisson_ratio": 0.31, "elastically_stable": true, "elastic_constants_GPa": {"C11": 126, "C12": 21.3, "C13": 36.9, "C22": 140, "C23": 32.1, "C33": 65.3, "C44": 27.6, "C55": 11.7, "C66": 15.4}, "density_g_per_cm3": 2.29, "hydrostatic_bulk_modulus_GPa": 52.3, "bulk_modulus_bounds_GPa": [52.3, 56.8], "shear_modulus_bounds_GPa": [20.0, 27.0], "universal_anisotropy_index": 1.8, "bulk_over_shear_modulus": 2.32, "young_moduli_along_x_y_z_GPa": [105, 124, 49.6], "linear_compressibilities_along_x_y_z_per_TPa": [4.02, 4.0, 11.1], "longitudinal_sound_speed_km_per_s": 6.12, "transverse_sound_speed_km_per_s": 3.2, "mean_sound_speed_km_per_s": 3.58, "debye_temperature_K": 511, "minimum_lattice_thermal_conductivity_W_per_m_K": 1.6}, "structure": {"cell": {"a": 7.64, "b": 9.894, "c": 7.206}, "sites": [["Ca", "4b", 0, 0.0883, 0.25], ["H", "8c", -0.0043, 0.3828, 0.5421], ["H", "8c", 0.1597, 0.4502, 0.2614], ["C", "8c", 0.0681, 0.3623, 0.6702], ["C", "8c", 0.1571, 0.2253, 0.6462], ["O", "8c", 0.0679, 0.1323, 0.5738], ["O", "8c", 0.1873, 0.2856, 0.2021], ["O", "8c", 0.2002, 0.4588, 0.7019]], "relaxed_in": "r²SCAN", "starting_structure": "a measured one from the Crystallography Open Database"}, "ground_state": {"method": "r²SCAN", "program": "dft", "energy_above_hull_meV_per_atom": 137, "magnetic_order": "none"}, "run_times": {"this_property": ["r²SCAN relaxation in a fixed cell for the elastic constants, 7 runs (30 atoms, 60 k-points): from 15 s (5 steps) to 35 s (10 steps) on 16 vCPUs (AMD EPYC), summing to 2.9 min."]}}